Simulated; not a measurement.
{"formula": "MnCr2Se2S2", "space_group": "F-43m", "property": "piezoelectric response", "method": {"name": "r²SCAN, from the Berry phases and stresses of strained cells, the Born charges and the vibrations at Γ, at 0 K, with those charges from Berry phases, and with the electronic permittivity in HSE06, in its magnetic order", "program": "dft", "known_error": "In our tests of r²SCAN on three crystals like wurtzite, d₃₃ was 2 to 20% from the measured one, and a soft crystal's coefficients, or those whose electrons' and atoms' parts largely cancel, can be much further off; none of those tests was on a magnet."}, "notes": ["Perturbation theory here doesn't take r²SCAN with spin, so the electronic permittivity, on which k² and g rest in part, is HSE06's. In our tests HSE06's electronic permittivity was 5% below the measured one in MnO, and 7 to 25% below PBEsol+U's in four oxides.", "The coefficients are the independent ones of one domain, in Voigt's notation, with x along a and y in the plane of a and b. e is for a held strain, and d for a free crystal. Both change sign in the inverted crystal.", "The remaining notes are on the crystal's structure and ground state.", "r²SCAN can choose the wrong magnetic order, or give one to a crystal that really has none."], "caution": "Some of these results are doubtful; see the notes after them.", "values": {"largest_longitudinal_e_C_per_m2": 0.02, "largest_longitudinal_d_pC_per_N": 0.3, "largest_shear_d_pC_per_N": 0.4, "size_of_hydrostatic_d_pC_per_N": 0.0, "largest_longitudinal_g_mV_m_per_N": 2.7, "largest_thickness_coupling_k2_percent": 0.0, "largest_shear_thickness_coupling_k2_percent": 0.0, "largest_clamped_film_e31f_C_per_m2": 0.02, "largest_harvesting_figure_GPa": 0.0, "e_C_per_m2": {"e14": 0.02}, "d_pC_per_N": {"d14": 0.4}, "elastic_constants_GPa": {"C11": 113, "C12": 62.8, "C44": 39.9}}, "structure": {"cell": {"a": 10.378}, "sites": [["Mn", "4a", 0, 0, 0], ["Mn", "4c", 0.25, 0.25, 0.25], ["Cr", "16e", 0.6203, 0.6203, 0.6203], ["Se", "16e", 0.8642, 0.8642, 0.8642], ["S", "16e", 0.3864, 0.3864, 0.3864]], "relaxed_in": "r²SCAN", "starting_structure": "a calculated one from the Materials Project"}, "ground_state": {"method": "r²SCAN", "program": "dft", "energy_above_hull_meV_per_atom": 11, "magnetic_order": "ferrimagnetic"}, "notes_on_the_results": {"notes": ["The longitudinal e is largest in size along [111], at +0.02 C/m². Of that, +0.03 comes from the electrons with the atoms held, and −0.01 from the atoms' shifts.", "A plate's most nearly longitudinal thickness vibration has a coupling k² of under 0.1%, however the plate is cut. A shear thickness vibration's k² is under 0.1% in any cut.", "In a film that its substrate holds in the plane, the transverse coefficient e₃₁,f, which is the charge on its faces for a stretch in the plane, is up to 0.02 C/m² in size, with the film's normal along (x, y, z) = (0.53, 0.53, 0.66). The harvesting figure e₃₁,f²/ε is under 0.1 GPa.", "In size, the largest longitudinal d is 0.3 pC/N, along [111]. The largest voltage coefficient g of a plate with electrodes on its faces, which is d over the free crystal's permittivity, both along its normal, is 2.7 mV m/N, along [111]. The largest shear coefficient of any cut is 0.4 pC/N in size, with the field along [001], and the shear in the plane normal to the field. The crystal isn't polar, so an equal pressure on all sides gives no polarisation.", "No total e here reaches 0.1 C/m², and two programs' values can differ by 0.02 C/m², so e and the figures that follow from it are rough.", "For comparison, the crystal was relaxed again and calculated wholly in PBEsol, with a U of 2.8 eV on Cr and 3.9 eV on Mn. Its volume there is 0.2% larger. Its gap on the k-mesh is then 0.71 eV. That gives a largest longitudinal e of 0.02 C/m² and d of 0.3 pC/N. That relaxation, and any run in PBEsol with phonons or Berry phases, count in this record's times, but not in its values.", "The remaining notes are on the crystal's structure and ground state.", "Without a U, the gap in r²SCAN of a compound with moments on an open d shell can be several times too narrow."]}, "run_times": {"this_property": ["r²SCAN finite-difference Γ-point phonons with their ground state (14 atoms, 5×5×5 k-mesh, spin-polarised): 35 min on 4 vCPUs (AMD EPYC 7R43).", "r²SCAN single point with Berry-phase polarisation, 10 runs (14 atoms, 5×5×5 k-mesh, spin-polarised): 33 s to 2.6 min each on 4 vCPUs, summing to 12 min.", "r²SCAN single point with Berry-phase polarisation, 2 runs (14 atoms, 5×5×5 k-mesh, spin-polarised): 12 s each on 16 vCPUs (AMD EPYC).", "HSE06 single point (14 atoms, 3×3×3 k-mesh, spin-polarised): 40 s on 16 vCPUs (Intel Xeon).", "HSE06 DFPT permittivity and Born charges with their ground state (14 atoms, 3×3×3 k-mesh, further k-points of its own for the field's response, spin-polarised): 3.7 min on 32 vCPUs (AMD EPYC).", "PBEsol+U single point, 3 runs (14 atoms, spin-polarised): from 9 s (3×3×3 k-mesh) to 23 s (6×6×6 k-mesh) on 4 vCPUs (AMD EPYC), summing to 48 s.", "PBEsol+U relaxation (14 atoms, 4×4×4 k-mesh, spin-polarised, 4 steps): 25 s on 4 vCPUs (AMD EPYC).", "PBEsol+U single point with band energies, 2 runs (14 atoms, 5×5×5 k-mesh, spin-polarised): 19 s (bands at 6 k-points) and 33 s (bands at 33 k-points) on 4 vCPUs (AMD EPYC).", "PBEsol+U DFPT Γ-point phonons, permittivity and Born charges with their ground state (14 atoms, 5×5×5 k-mesh, further k-points of its own for the field's response, spin-polarised): 3.6 min on 16 vCPUs (Intel Xeon).", "PBEsol+U single point with Berry-phase polarisation, 2 runs (14 atoms, 6×6×6 k-mesh, spin-polarised): 19 to 48 s each on 4 vCPUs (Intel Xeon).", "PBEsol+U single point with Berry-phase polarisation (14 atoms, 6×6×6 k-mesh, spin-polarised): 13 s on 16 vCPUs (AMD EPYC).", "Together these used 6.6 vCPU-hours."]}}